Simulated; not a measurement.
{"title": "The residual resistivity of CoSi2 (fluorite) with Cl on sites of Co, 12.1 for each 100 of all its sites, which is 36% of its Co sites", "composition, at.%": {"Co": 21.3, "Si": 66.7, "Cl": 12.1}, "the perfect crystal": "CoSi2 (fluorite), Fm-3m (225)", "series": ["The residual resistivity of CoSi2 (fluorite) with Cl on sites of Co", "The residual resistivity of CoSi2 (fluorite) with defects, about 12 for each 100 of all the crystal's sites", "The residual resistivity of silicides with Cl on sites of the other element, about 12 for each 100 of all the crystal's sites"], "method": "The Kubo–Greenwood formula, summed by our own script on the levels and velocities of plane-wave PAW DFT in VASP 6.6.1, in r²SCAN, PBEsol and LDA, all on structures that PBEsol relaxed at 400 eV on 2×2×2 k-points. Each method has one self-consistent run on each cell, on 8 other inequivalent k-points, at 400 eV, with a Gaussian smearing of 0.1 eV and the PBE PAW datasets Si, Cl and Co. These cells have no spin, since PBEsol, begun with parallel moments, had kept none over 0.15 μB by the end of its relaxation, though its iterations can lose weak ones. A periodic cell conducts perfectly by itself, so each one's conductivity, as a mean over directions, was summed with an added scattering rate η of 0.1 to 0.5 eV (a Lorentzian's half width), and fitted to 1/(ρ + aη) + cη. The result is the cells' mean ρ, and the extrapolation is our own. The atoms are at rest, so it leaves out phonons, as well as grain boundaries, surfaces, spin–orbit coupling and localisation beyond the cell.", "structures found by": "Three supercells of different shapes each had 69 Co and 138 Si sites. In each, 25 random Co atoms were replaced by Cl. Each cell was shaken and relaxed on the learned potential PET-MAD, and PBEsol then relaxed its atoms and its cell. The disorder is frozen in, and wasn't annealed. We didn't calculate whether the crystal would hold so much, or would hold it in this form, so a real film may instead have other defects, clusters or a second phase.", "our tests": "We compared about 680 of our results with about 3 defects for each 100 sites, in PBEsol, with the dilute limit by another method and program, which they needn't match exactly. In hosts with ample carriers, about 530 defects with no spin gave a median of 0.99 times that limit, with four fifths between 0.78 and 1.22 times, and all between 0.3 and 2.5. Another 70 weak scatterers, whose limit is under 5 µΩ·cm, gave 0.8 to 2.3 times, and 34 that were run with spin 0.2 to 1.9. In semimetals and other hosts with few carriers, 46 gave 0.1 to 3.3 times. That leaves out the cases that we call unresolved and ten whose guests lay in another place, and no larger amount was compared. The functionals share these errors, so their spread is no bound on them.", "lab check": "This method narrowly passed its lab check on crystals. r²SCAN (or PBEsol, for three with moments) was off by a factor of 1.32 on average, where our limit for passing is 1.35, against the measured residual resistivities of 21 crystals with 2 to 26% of vacancies or solutes. It gave 0.6 to 1.3 times the measured value, but 3.5 times for one nitride whose perfect crystal is unstable. It put in the right order all ten pairs that differ only in amount, and whose measured values differ by over 20%. None had interstitials or exchanged atoms, and none was of NiAl, TiN, Ru, Mo, Rh or Ir.", "doubts": ["Some of these results are doubtful; see the notes after them."], "results": {"r²SCAN": {"the residual resistivity, in µΩ·cm": 511, "the same from each cell alone, µΩ·cm": [491, 483, 559], "the same from η of 0.2 to 0.6 eV, µΩ·cm": 493, "states at the Fermi level, per eV and atom": 0.23, "the perfect crystal's states there": 0.31}, "PBEsol": {"the residual resistivity, in µΩ·cm": 430, "the same from each cell alone, µΩ·cm": [415, 415, 460], "the same from η of 0.2 to 0.6 eV, µΩ·cm": 415, "states at the Fermi level, per eV and atom": 0.26, "the perfect crystal's states there": 0.34}, "LDA": {"the residual resistivity, in µΩ·cm": 419, "the same from each cell alone, µΩ·cm": [403, 406, 448], "the same from η of 0.2 to 0.6 eV, µΩ·cm": 404, "states at the Fermi level, per eV and atom": 0.27, "the perfect crystal's states there": 0.34}}, "the methods' range, as % of their mean": 20, "the resistivity over the number of defects for each 100 of all the sites, µΩ·cm": {"r²SCAN": 42, "PBEsol": 36, "LDA": 35}, "each element's rough share of the states at the Fermi level within the atoms' spheres, in r²SCAN, %": {"Co": 62, "Si": 34, "Cl": 5}, "the relaxed cells, in PBEsol": {"density, g/cm³": 3.94, "the perfect crystal's density, g/cm³": 5.09, "swelling over the perfect crystal with as many sites, % by volume (unsure by 0.5 points or more)": 19.8, "the largest principal strain of any cell against the perfect crystal, at equal volumes, % (unsure by up to 2 points)": 9.4, "rms move of the atoms from their sites, Å": 0.95, "shortest and typical distance from an atom of the first element to the nearest of the second, Å": {"Cl–Cl": [2.71, 3.09], "Cl–Co": [2.26, 3.38], "Cl–Si": [2.12, 2.23], "Co–Co": [2.76, 3.7], "Co–Si": [2.12, 2.22], "Si–Si": [2.28, 2.42]}}, "the first cell": {"vectors, Å": [[5.786, -8.584, 8.001], [-11.646, -8.447, -2.485], [8.974, -8.489, -10.788]], "atoms, Å": [["Si", 1.64, -15.74, -9.09], ["Si", 5.36, -11.29, -7.28], ["Si", 4.35, -12.48, -9.25], ["Si", 7.89, -10.41, -6.58], ["Si", 8.45, -8.65, -9.27], ["Si", -0.86, -16.1, -8.99], ["Si", 1.77, -18.72, -6.68], ["Si", 4.34, -16.01, -3.79], ["Si", 3.8, -16.1, -6.18], ["Si", 7.21, -13.04, -3.74], ["Si", 7.78, -12.89, -6.59], ["Si", -0.81, -18.67, -6.76], ["Si", -1.0, -18.68, -9.25], ["Si", 1.43, -16.14, -6.5], ["Si", 4.44, -18.62, -4.0], ["Si", 7.26, -15.67, -1.44], ["Si", 6.92, -15.74, -4.01], ["Si", 10.44, -12.81, -0.56], ["Si", 9.12, -13.94, -4.82], ["Si", 1.75, -18.92, -3.91], ["Si", 7.41, -18.38, -1.56], ["Si", 4.24, -6.4, -6.38], ["Si", 9.78, -15.7, -1.56], ["Si", -3.59, -13.75, -9.45], ["Si", 2.09, -21.42, -3.69], ["Si", 4.85, -18.41, -1.46], ["Si", -1.29, -12.11, -9.2], ["Si", 1.49, -9.59, -6.38], ["Si", -1.16, -16.18, -6.4], ["Si", 1.35, -12.07, -3.98], ["Si", 0.65, -12.83, -6.2], ["Si", 4.71, -10.16, -4.47], ["Si", 4.22, -9.24, -7.23], ["Si", -3.77, -16.07, -6.53], ["Si", -3.14, -16.09, -9.59], ["Si", -1.82, -13.77, -7.73], ["Si", 1.85, -16.31, -4.0], ["Si", 4.6, -12.81, -1.46], ["Si", 4.74, -12.79, -4.1], ["Si", 7.12, -9.79, -1.06], ["Si", 7.5, -10.11, -4.2], ["Si", -1.41, -16.51, -3.7], ["Si", 2.51, -19.35, -1.44], ["Si", -1.2, -8.68, -6.08], ["Si", 4.68, -15.98, -1.33], ["Si", 7.48, -13.0, 1.27], ["Si", 7.21, -13.07, -1.37], ["Si", -0.19, -18.63, -1.1], ["Si", -0.67, -18.89, -3.37], ["Si", 1.66, -16.53, -1.14], ["Si", 7.53, -15.8, 1.05], ["Si", -7.08, -12.15, -6.55], ["Si", -5.66, -13.1, -8.29], ["Si", 1.09, -17.93, 1.77], ["Si", -3.89, -13.66, -6.62], ["Si", -1.97, -9.67, -4.01], ["Si", -0.52, -10.82, -7.18], ["Si", 2.2, -7.01, -3.81], ["Si", -1.05, -11.95, -3.37], ["Si", 2.66, -9.58, -1.69], ["Si", 1.87, -9.61, -3.98], ["Si", 5.19, -7.78, -1.16], ["Si", 4.47, -7.67, -3.81], ["Si", -4.51, -12.31, -4.16], ["Si", -1.44, -15.66, -1.26], ["Si", 1.35, -13.02, 1.41], ["Si", 2.28, -11.96, -0.82], ["Si", 5.09, -9.39, 0.69], ["Si", 4.97, -10.43, -1.89], ["Si", -4.5, -15.5, -1.16], ["Si", -3.89, -15.96, -4.07], ["Si", -1.68, -12.33, -1.1], ["Si", 1.13, -15.41, 1.65], ["Si", 3.52, -13.07, 4.13], ["Si", 4.09, -12.03, 0.9], ["Si", 7.09, -9.44, 3.99], ["Si", 6.48, -11.01, 2.32], ["Si", -1.52, -15.34, 1.28], ["Si", 2.26, -4.55, -4.16], ["Si", -7.64, -9.43, -3.8], ["Si", -1.42, -17.88, 1.62], ["Si", -4.64, -6.86, -3.75], ["Si", -4.53, -9.66, -3.81], ["Si", -2.0, -6.79, -1.26], ["Si", -2.01, -6.82, -3.61], ["Si", 1.34, -4.07, -1.77], ["Si", -4.16, -12.68, -1.59], ["Si", -2.1, -9.62, 1.82], ["Si", -2.06, -9.93, -1.02], ["Si", 1.26, -7.17, 0.84], ["Si", 1.26, -6.83, -1.56], ["Si", -6.57, -12.9, -1.66], ["Si", -7.34, -11.83, -3.59], ["Si", -4.55, -9.75, -1.27], ["Si", -1.72, -12.77, 1.36], ["Si", 1.23, -10.4, 3.89], ["Si", 2.65, -10.08, 0.89], ["Si", 4.08, -6.71, 3.59], ["Si", 4.6, -6.79, 1.07], ["Si", -4.23, -12.56, 0.96], ["Si", -1.32, -15.6, 3.88], ["Si", -4.75, -4.03, -1.06], ["Si", 1.0, -12.84, 4.18], ["Si", -1.49, -1.51, -0.38], ["Si", 4.39, -10.14, 3.04], ["Si", -4.23, -15.44, 4.21], ["Si", -4.2, -15.47, 1.21], ["Si", -1.6, -12.47, 3.88], ["Si", -4.58, -17.97, 3.86], ["Si", -7.03, -7.39, -0.76], ["Si", -7.24, -9.93, -1.29], ["Si", 4.27, -15.76, -9.3], ["Si", -4.61, -7.01, -1.01], ["Si", 7.06, -10.67, -8.88], ["Si", -2.22, -4.26, -0.85], ["Si", -10.17, -10.13, -0.8], ["Si", -4.6, -9.99, 1.38], ["Si", -0.16, -5.24, 1.87], ["Si", -1.13, -7.25, 1.0], ["Si", 10.42, -12.77, -6.46], ["Si", 0.08, -3.25, 0.33], ["Si", 1.81, -18.59, -9.39], ["Si", -4.05, -12.88, 4.32], ["Si", 7.16, -18.42, -4.12], ["Si", 6.96, -18.54, -6.66], ["Si", 10.33, -15.75, -3.88], ["Si", 1.79, -6.36, 3.09], ["Si", 1.49, -21.29, -6.64], ["Si", -7.33, -12.66, 1.04], ["Si", 4.37, -18.76, -6.76], ["Si", 7.67, -20.98, -3.71], ["Si", 4.0, -9.65, -9.56], ["Si", 9.9, -18.44, -4.03], ["Si", 1.96, -23.23, -5.16], ["Si", 3.71, -7.28, 6.07], ["Si", 4.78, -21.01, -4.12], ["Si", -9.8, -8.02, -1.73], ["Si", 1.21, -13.17, -9.24], ["Cl", 5.81, -14.14, -8.58], ["Cl", 6.75, -15.58, -6.2], ["Cl", 11.02, -12.86, -2.79], ["Cl", -1.14, -14.46, -11.3], ["Cl", 2.54, -11.55, -6.9], ["Cl", 5.96, -7.83, -7.24], ["Cl", 3.9, -13.95, -6.16], ["Cl", 8.84, -10.77, -2.55], ["Cl", 5.32, -5.72, -3.21], ["Cl", -3.29, -10.83, -7.14], ["Cl", -1.45, -13.84, -4.38], ["Cl", -3.14, -17.22, -1.27], ["Cl", 1.29, -14.52, -2.78], ["Cl", 3.21, -15.04, -0.04], ["Cl", 5.81, -14.48, 1.96], ["Cl", -2.17, -19.67, -0.65], ["Cl", -0.01, -9.3, -1.46], ["Cl", 3.24, -5.44, -1.36], ["Cl", -0.02, -10.23, 1.57], ["Cl", 5.12, -11.73, 5.17], ["Cl", -5.7, -13.82, 2.57], ["Cl", 0.62, -8.02, 3.94], ["Cl", 2.7, -4.12, 1.39], ["Cl", -1.91, -14.33, 5.89], ["Cl", 3.05, -9.43, 5.05], ["Co", 0.43, -17.21, -10.57], ["Co", 2.94, -14.11, -10.28], ["Co", 5.51, -11.05, -10.66], ["Co", 0.5, -19.98, -8.15], ["Co", 3.04, -17.19, -7.96], ["Co", 9.05, -11.67, -8.05], ["Co", 3.08, -20.15, -5.33], ["Co", 5.52, -17.28, -5.36], ["Co", 6.07, -19.95, -2.63], ["Co", 8.48, -16.93, -3.03], ["Co", -2.46, -17.46, -7.88], ["Co", 0.23, -14.61, -7.61], ["Co", 0.25, -17.51, -5.04], ["Co", 6.34, -11.64, -5.31], ["Co", 0.78, -20.51, -2.11], ["Co", 3.09, -17.49, -2.5], ["Co", 5.58, -14.47, -2.71], ["Co", 6.08, -17.27, -0.03], ["Co", 8.73, -14.28, -0.12], ["Co", -0.09, -10.47, -4.96], ["Co", 3.14, -8.33, -5.53], ["Co", 3.28, -11.46, -2.97], ["Co", 6.13, -8.84, -3.0], ["Co", -0.02, -16.8, 0.17], ["Co", 6.1, -11.51, 0.0], ["Co", -6.15, -10.77, -5.06], ["Co", -3.23, -8.13, -5.02], ["Co", -5.13, -14.41, -2.88], ["Co", -3.07, -11.03, -2.68], ["Co", -2.93, -14.11, -0.18], ["Co", 3.06, -8.13, -0.1], ["Co", -2.93, -16.59, 2.67], ["Co", -0.36, -13.95, 2.72], ["Co", 2.66, -11.64, 2.65], ["Co", 5.61, -8.14, 2.7], ["Co", -9.3, -10.87, -2.78], ["Co", -5.95, -8.37, -2.51], ["Co", -3.6, -5.43, -2.27], ["Co", -5.79, -11.4, -0.15], ["Co", -3.1, -8.43, 0.21], ["Co", -0.21, -5.46, -0.44], ["Co", -3.21, -11.47, 2.59], ["Co", -0.32, -11.2, 5.31], ["Co", 5.46, -8.11, 7.37]]}, "notes_on_the_results": {"doubts": ["Above about 300 µΩ·cm, localisation and the functionals' too small gaps matter, so the true value may be far higher.", "In the relaxation up to 66% of a cell's atoms on sites moved by over 0.6 Å, so the lattice has partly rebuilt itself, and the name says only how it began.", "A cell changed its shape by 9%, which a film's surroundings might not allow.", "A relaxation stopped early, with forces of up to 0.32 eV/Å and pressures of up to 0.3 GPa."]}, "run_times": ["relaxations with the learned potential PET-MAD, and not DFT, 4 runs (207 atoms): 48 to 979 s each on 4 vCPUs (AMD EPYC, Intel Xeon).", "PBEsol test for moments, in VASP, 4 runs (207 atoms): 1,297 to 2,095 s each on 32 vCPUs (AMD EPYC, Intel Xeon).", "PBEsol relaxation, in VASP, 13 runs (207 atoms): 724 to 10,293 s each on 32 vCPUs (AMD EPYC, Intel Xeon).", "r²SCAN single point with optical matrix elements, in VASP, 6 runs (207 atoms): 1,661 to 3,231 s each on 32 vCPUs (AMD EPYC, Intel Xeon).", "PBEsol single point with optical matrix elements, in VASP, 6 runs (207 atoms): 1,045 to 2,509 s each on 32 vCPUs (AMD EPYC, Intel Xeon).", "LDA single point with optical matrix elements, in VASP, 6 runs (207 atoms): 1,240 to 2,884 s each on 32 vCPUs (AMD EPYC, Intel Xeon)."]}